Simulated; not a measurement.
{"formula": "YIr", "space_group": "Pm-3m", "property": "surface energy and work function", "of": {"face": "(1 0 0)", "termination": "half a plane of Ir, with Y at 1.69 Å beneath it as cut"}, "method": {"name": "r²SCAN on a slab", "program": "dft", "known_error": "In our r²SCAN tests on four faces of Fe and Ni, work functions were 0.25 to 1.0 eV too low, and Fe's mean surface energy matched measurement; other magnets' are untested."}, "notes": ["The slab was started in the crystal's magnetic order, and no other was tried at the face.", "The surface stress is rough: in our test on one face of a metal, it went from 0.8 to 1.9 N/m with the mesh and the thickness.", "The cut leaves half of one plane on each side, and a face that ends in a whole plane can have very different values.", "The slab is bare and stoichiometric. A learned potential (PET-OMat) chose its cut and starting positions, from which r²SCAN relaxed it. A reconstruction may have been missed, and no other thickness was tried.", "The values leave out spin–orbit coupling."], "caution": "The crystal's structure or ground state is in some doubt; see the notes after the results.", "structure": {"cell": {"a": 3.417}, "sites": [["Y", "1a", 0, 0, 0], ["Ir", "1b", 0.5, 0.5, 0.5]], "relaxed_in": "r²SCAN", "starting_structure": "a measured one from the Crystallography Open Database", "slab": {"atoms": 16, "thickness_A": 13.5, "surface_cell": {"a": 4.85, "b": 4.85, "gamma": 90.0}}}, "values": {"surface_energy_J_per_m2": 1.72, "work_function_eV": 3.83, "tensile_surface_stress_averaged_over_directions_N_per_m": 0.1, "outer_atoms_move_out_from_slab_middle_A": {"Ir": -0.43}}, "ground_state": {"method": "r²SCAN", "program": "dft", "energy_above_hull_meV_per_atom": 0, "magnetic_order": "antiferromagnetic", "kind_of_order_is_decided_in_this_method": false}, "notes_on_the_results": {"notes": ["The cut breaks 34.0 Y–Ir (2.96 Å), 25.5 Ir–Ir (3.39 to 3.43 Å) and 8.5 Y–Y (3.39 Å) bonds per nm², for the two new faces together.", "The remaining notes are on the crystal's structure and ground state.", "The magnetic order is undecided, since the lowest states are too close to rank with confidence. DFT often gives a metal weak moments that the real one lacks, so this one's may not be real.", "In its magnetic order, a distortion strains the crystal by up to 0.9%, which is averaged out in the structure that is given."]}, "run_times": {"this_property": ["The learned potential PET-OMat, first guess at the structure, which DFT may not use (4 atoms): 9 s on 4 vCPUs (AMD EPYC).", "The learned potential PET-OMat, screening and relaxations of candidate slabs, 3 runs (at most 96 atoms): from 18 s (1 face) to 68 s (7 faces) on 16 vCPUs (AMD EPYC), summing to 2.1 min.", "r²SCAN relaxation in a fixed cell, 7 runs (spin-polarised, cell with vacuum): from 41 s (16 atoms, 64 k-points, 4 steps) to 19 min (48 atoms, 20 k-points, 6 steps) on 16 vCPUs (Intel Xeon), summing to 45 min.", "r²SCAN single point, 7 runs: from 29 s (20 atoms, 96 k-points, cell with vacuum) to 3.7 min (48 atoms, 42 k-points, cell with vacuum) on 16 vCPUs, summing to 11 min.", "r²SCAN single point, 2 runs (4 atoms, 2,592 k-points): 49 s and 1.9 min (spin-polarised) on 4 vCPUs (Intel Xeon).", "Together these used 16 vCPU-hours.", "These runs were for 4 cuts of its faces together."]}}